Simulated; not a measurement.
{"formula": "Sr2CuAu4Zn3", "space_group": "P-4m2", "property": "Mössbauer parameters", "of": {"nucleus": "197Au"}, "method": {"name": "r²SCAN", "program": "dft", "known_error": "Those of linear gold(I) were 11 to 38% too small, and those of square-planar gold(III) up to 1.9 mm/s off, most of all where the measured one is near zero."}, "notes": ["Spin–orbit coupling is left out, which can move the gradients at and beside Au. In our tests it moved some heavy elements' by next to nothing, and Bi's in Bi₂Se₃ by over half.", "The line was fitted to shifts from −1.47 to +2.45 mm/s, so one outside that range may be further off."], "values": {"sites": {"Au1": {"isomer_shift_mm_per_s": null, "quadrupole_splitting_mm_per_s": 1.72, "Vzz_1e21_V_per_m2": 16.2, "asymmetry": 0, "Vzz_axis": "along c"}, "Au2": {"isomer_shift_mm_per_s": null, "quadrupole_splitting_mm_per_s": 1.88, "Vzz_1e21_V_per_m2": 17.7, "asymmetry": 0, "Vzz_axis": "along c"}, "Au3": {"isomer_shift_mm_per_s": null, "quadrupole_splitting_mm_per_s": -0.85, "Vzz_1e21_V_per_m2": -7.89, "asymmetry": 0.3, "Vzz_axis": "along c (towards a neighbouring Zn)"}}}, "structure": {"cell": {"a": 4.564, "c": 10.058}, "sites": [["Sr", "2g", 0, 0.5, 0.2475], ["Cu", "1a", 0, 0, 0], ["Au", "1c", 0.5, 0.5, 0.5], ["Au", "1d", 0, 0, 0.5], ["Au", "2g", 0, 0.5, 0.8762], ["Zn", "1b", 0.5, 0.5, 0], ["Zn", "2g", 0, 0.5, 0.6235]], "relaxed_in": "r²SCAN", "starting_structure": "a calculated one from the Alexandria database"}, "ground_state": {"method": "r²SCAN", "program": "dft", "energy_above_hull_meV_per_atom": 43, "magnetic_order": "none"}, "notes_on_the_results": {"notes": ["The parameters are for atoms at rest. Velocities are for the γ ray of 77.3 keV. The splitting has the sign of eQVzz, for the ground level's tabulated quadrupole moment Q of +547 mb (Stone, IAEA, INDC(NDS)-0833, 2021). A site's number counts its element's sites in the structure's order.", "At Au1 the isomer shift comes out as +4.54 mm/s.", "At Au2 the isomer shift comes out as +4.54 mm/s.", "At Au3 the isomer shift comes out as +5.06 mm/s.", "By Löwdin's projections in the DFT code, Au1's d orbitals hold 9.77 electrons, and dxy + dx²−y² − (dxz + dyz)/2 − dz² is 0.00, with z along the axis of Vzz; Au2's d orbitals hold 9.77 electrons, and dxy + dx²−y² − (dxz + dyz)/2 − dz² is 0.00, with z along the axis of Vzz; Au3's d orbitals hold 9.75 electrons, and dxy + dx²−y² − (dxz + dyz)/2 − dz² is 0.00, with z along the axis of Vzz. These counts move charge from anions to cations, so they compare only between sites with like neighbours, and to about 0.03 electron. A positive imbalance makes Vzz more positive, but uneven p orbitals, which aren't counted, often outweigh it.", "The isomer shift is against a source in Pt, from the density at the nucleus by a straight line that is fitted to the measured shifts of 12 sites. It misses those by nearly a fifth of their range, so the shift isn't given as a value."]}, "run_times": {"this_property": ["r²SCAN single point with electric field gradients (10 atoms, 1,960 k-points): 2.0 min on 4 vCPUs (Intel Xeon).", "r²SCAN single point with electric field gradients on a coarser k-mesh as a check (10 atoms, 968 k-points): 38 s on 4 vCPUs (Intel Xeon).", "r²SCAN single point (10 atoms, 432 k-points): 64 s on 4 vCPUs (AMD EPYC).", "Together these used 15 vCPU-minutes."]}}